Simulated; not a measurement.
{"formula": "Ba2Pd(PO4)2", "space_group": "C2/m", "property": "spin–orbit splittings at the band edges", "method": {"name": "r²SCAN with spin–orbit coupling", "program": "dft", "known_error": "In our tests on 11 semiconductors with no atom heavier than tellurium, r²SCAN's split-off energies were typically 5% under the measured ones (in Carrier and Wei, arXiv:cond-mat/0403409), while its gaps are usually too narrow, and its spin splittings have had only one test against measurement (Sakano et al., arXiv:1205.3005)."}, "notes": ["The bands, and so the gap, were made self-consistent with spin–orbit coupling, with no atom moved.", "The crystal has an inversion, which with time reversal keeps every level twofold, so no band's spins are split.", "Coordinates of k are in the reciprocal axes of the conventional cell.", "The remaining notes are on the crystal's structure and ground state.", "In our tests on compounds of Rh, Ir, Pd, Pt or Au with oxygen or a halogen, the gap in r²SCAN was typically 30 to 50% narrower than HSE06's, which may itself be too wide."], "structure": {"cell": {"a": 12.248, "b": 5.196, "c": 6.91, "beta": 104.83}, "sites": [["Ba", "4i", 0.3283, 0, 0.2865], ["Pd", "2a", 0, 0, 0], ["P", "4i", 0.3644, 0, 0.7948], ["O", "4i", 0.2446, 0, 0.6555], ["O", "4i", 0.453, 0, 0.6777], ["O", "8j", 0.1274, 0.2597, 0.0649]], "relaxed_in": "r²SCAN", "starting_structure": "a calculated one, made by putting other elements into a structure from the Materials Project or the Crystallography Open Database and relaxing it with the learned potential PET-OMat"}, "values": {"r²SCAN_gap_without_the_coupling_eV": 1.93, "r²SCAN_gap_with_the_coupling_eV": 1.91, "valence_top_at": "zone-boundary point k = (0.5, 0.5, 0)", "conduction_bottom_at": "zone-boundary point k = (0.5, 0.5, 0)", "valence_spin_splitting_meV": 0, "valence_spin_splitting_coefficient_α_eV_Å": 0, "conduction_spin_splitting_meV": 0, "conduction_spin_splitting_coefficient_α_eV_Å": 0}, "ground_state": {"method": "r²SCAN", "program": "dft", "energy_above_hull_meV_per_atom": 6, "magnetic_order": "none"}, "notes_on_the_results": {"notes": ["Without the coupling, neither edge is a threefold level that lies clear of the other bands, so no split-off energy is given."]}, "run_times": {"this_property": ["r²SCAN+SOC single point with band energies (13 atoms, 48 k-points, with a search for the band edges): 88 s on 16 vCPUs (AMD EPYC)."]}}